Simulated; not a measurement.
{"formula": "Ag2Pd(NO2)4", "space_group": "P2_1/c", "property": "band gap under pressure", "method": {"name": "r²SCAN, from cells of slightly less and more volume with the shape and atoms relaxed, at 0 K", "program": "dft", "known_error": "In our tests of r²SCAN on nine mostly stiff crystals without moments, the gap's dE/d ln V was on average 1.0 eV from the measured one and its dE/dP 7 meV per GPa, though a soft crystal's error per GPa can be many times that."}, "notes": ["The remaining notes are on the crystal's structure and ground state.", "r²SCAN puts Cu's and Ag's filled d levels too high, so such a compound's gap is typically 0.8 to 1.5 eV too narrow, and can close."], "caution": "Some of these results are doubtful; see the notes after them.", "values": {"gap_slope_with_pressure_meV_per_GPa": null, "gap_slope_with_log_volume_eV": null, "least_direct_gap_slope_with_log_volume_eV": null, "hydrostatic_bulk_modulus_GPa": null}, "structure": {"cell": {"a": 7.581, "b": 14.818, "c": 8.542, "beta": 124.35}, "sites": [["Ag", "4e", 0.1437, 0.1593, 0.0726], ["Ag", "4e", 0.2767, 0.5814, 0.2688], ["Pd", "4e", 0.2956, 0.6304, 0.8388], ["N", "4e", 0.0682, 0.5351, 0.772], ["N", "4e", 0.1404, 0.7177, 0.908], ["N", "4e", 0.4453, 0.5454, 0.7597], ["N", "4e", 0.4678, 0.2211, 0.5811], ["O", "4e", 0.0351, 0.6869, 0.9649], ["O", "4e", 0.0914, 0.0182, 0.3916], ["O", "4e", 0.1016, 0.0326, 0.8902], ["O", "4e", 0.1397, 0.6993, 0.3864], ["O", "4e", 0.2945, 0.2127, 0.4297], ["O", "4e", 0.4552, 0.0367, 0.2944], ["O", "4e", 0.4677, 0.0749, 0.8151], ["O", "4e", 0.5045, 0.717, 0.3084]], "relaxed_in": "r²SCAN", "starting_structure": "a calculated one from the Materials Project"}, "ground_state": {"method": "r²SCAN", "program": "dft", "energy_above_hull_meV_per_atom": 71, "band_gap_eV": 2.17, "magnetic_order": "none"}, "notes_on_the_results": {"notes": ["Under pressure the cell's shape doesn't follow smoothly, so the numbers that follow may be far off, and don't count as results. With 2% less and more volume (steps of 0.02 in ln V), and the shape and atoms relaxed, the pressure changes by +0.52 and −0.20 GPa, which is a bulk modulus of 18.1 GPa. Each 1% of volume changes a by −0.05%, b by −0.03% and c by 1.31%, and the angles too. The r²SCAN gap changes by −27 meV when squeezed and by +26 meV when stretched, so dE/d ln V is 1.33 eV and dE/dP is −73.5 meV per GPa. The least direct gap changes by −28 meV when squeezed and by +24 meV when stretched, so its dE/d ln V is 1.29 eV and its dE/dP is −71.1 meV per GPa."]}, "run_times": {"this_property": ["r²SCAN relaxation in a fixed cell, 9 runs (60 atoms, 48 k-points): from 80 s to 2.5 min (both of those: 7 steps) on 16 vCPUs (AMD EPYC), summing to 17 min.", "r²SCAN single point with band energies, 3 runs (60 atoms, 12 k-points): from 35 s to 44 s (both of those: bands at 48 k-points) on 16 vCPUs (AMD EPYC), summing to 1.9 min.", "Together these used 5.0 vCPU-hours."]}}